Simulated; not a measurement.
{"title": "Selective deposition: Ru(EtCp)₂ [bis(ethylcyclopentadienyl)ruthenium] on a layer of the inhibitor aniline on bare amorphous Al₂O₃", "layer": {"each_molecule_binds_by": "aniline → C₆H₆N* + H*", "molecules_in_the_full_cell": 3, "molecules_per_nm2": 2.7, "note": "The layer is taken as given here, whether or not it would form and last at a process's temperature."}, "notation": "A star marks what is bound to the surface, and an inhibitor's group is written as its formula in square brackets.", "series": [{"series": "Selective deposition: Ru(EtCp)₂ [bis(ethylcyclopentadienyl)ruthenium] on a layer of aniline on each surface", "what_changes": "the surface"}, {"series": "Selective deposition: each precursor on a layer of aniline on bare amorphous Al₂O₃", "what_changes": "the precursor"}, {"series": "Selective deposition: Ru(EtCp)₂ [bis(ethylcyclopentadienyl)ruthenium] on a layer of each inhibitor on bare amorphous Al₂O₃", "what_changes": "the inhibitor"}], "method": {"slab": "The slab was cut from a glass that the learned potential PET-MAD-S 1.6 quenched from the melt, and that r²SCAN+rVV10 relaxed to zero stress. Its lower part is held, and carries three split water molecules. That potential placed the water, and annealed the slab, and r²SCAN+rVV10 then chose among several forms. Learned potentials proposed the layer's packing. For this record DFT relaxed all but the 52 held atoms of the slab's 141 (Al₃₆C₁₈H₂₇N₃O₅₇), in a periodic cell of 10.36 by 10.70 Å at 90° (1.11 nm²) that is 30 Å high. Those atoms and that height are the full layer's.", "dft": "Plane-wave PAW DFT, with a cutoff of 540 eV (around which the plane waves fade out), the Γ point alone, Gaussian smearing of 0.01 eV and a dipole correction. Each gas is one molecule in a box, at the same cutoff. Structures were converged on r²SCAN+rVV10's own forces, to 0.05 eV/Å, or at worst 0.1, unless a doubt says otherwise, by our optimiser, in which a learned potential only chooses the next point. Each energy is then a single point with a search for lower electronic states, magnetic ones included. The values in HSE06-D3(BJ), optB88-vdW, rev-vdW-DF2 and ωB97M-V are such single points on r²SCAN+rVV10's structures, and not those methods' own minima or saddles.", "search": "The structures were proposed by the potential PET-MAD (PET-MAD-S 1.6, learned from r²SCAN without spin), with D3(BJ) added. For binding, the whole precursor was dropped on the layer from up to 32 starts, and the lowest were briefly annealed with the layer. A reaction's own start counts as bound too, unless the potential's way in to it has a hump that would hinder it. A lower start behind such a hump is noted, or listed as a reaction if it binds by over 1.8 eV. Each search's energies count from the lowest, in DFT, of a few forms of the layer alone, among them any lower one that it had itself made. These reactions were searched, unless a note says otherwise: the sort that is fastest on the clean face and up to two others, at the roomiest places that the layer leaves, and the likeliest of a few sorts of attack on the inhibitor. For each, the precursor was lowered into the layer from up to 32 starts, held with its bonds half made, and annealed. The lowest structures were climbed to saddles, or scanned along those bonds. Where the top was low, the precursor was also drawn back out by stages, to look for a higher point on its way in. DFT then converged the best path's top and its products, but didn't follow the path between them. A saddle has a negative curvature in DFT along the reacting bonds, and may have soft unstable motions besides. Where none was reached, the top is a structure that springs held, without the springs' energy, which can lie above or below the true saddle. Where the way in has a top too, the values are for the one whose free energy at 500 K is estimated to be higher, and each rate takes whichever is higher by its own method and temperature. A second learned potential also annealed some of the best structures, and its structure is used where DFT found that clearly lower. Where that had lowered a saddle much, its products were also relaxed from there, and are given if they're clearly lower. A lower pose or path, or another reaction altogether, may exist.", "states": "All of these are r²SCAN+rVV10's, unless a key names another method. An atom's number is its place in the cell, and a bonded neighbour is any atom within about 1.3 times the sum of the covalent radii, which at a saddle can be a mere contact. Energies count from the surface before the step, with any arriving gas far away. A slab's gap and edges are those of the whole thin slab at its k-points, surface states and underside included, so they aren't the material's own. The dipole is the whole cell's, and is positive where its positive end is on top. The room above a site is the mean distance to the inhibitors' nearest heavy atom from points 1.5, 3 and 4.5 Å above it, each counted up to 6 Å. Positions are those of the precursor and the atoms that hold it, with the vacuum along +z.", "rates": "Rates are by transition-state theory, from each named method's energies on r²SCAN+rVV10's structures, with a value for each temperature. The spread is the range of the methods' logarithms. rev-vdW-DF2 and optB88-vdW are close kin, so their agreement shows little. Gases are ideal, with their translation, rigid rotation, symmetry number and spin. Estimated vibrations come from a rule of ours, which turns a gas's rigid motions into soft vibrations and is fitted to calculated ones, so their prefactors are only typical ones. On 919 calculated states, most of them outside that fit, it misses the free energy's thermal part by 12% on average (about 13-fold in a rate at 280 °C), and by far more with bulky ligands, so it's shifted to match a like calculated state where there is one. For a bulky precursor that is bonded or reacting on an insulator's layer, that shift instead comes from fits of ours to how tightly its structure is held, made on about 4,000 calculated states. With each face left out in turn, they miss those states' thermal part by 5% on average (about threefold in a rate at 250 °C). They're less sure in the most crowded states, and at a top that is no saddle. Every site is taken to cover 0.2 nm², to match the calculated one, to ignore its neighbours and to trap each molecule that strikes it while it's empty. Desorption follows from that by detailed balance. “At once” marks a constant over kT/h, about 10¹³ s⁻¹, where this theory fails and no spread is given. A reaction's rate is how fast an unreacted site is converted for good, if that were its only reaction. A product can fall back until its by-product leaves, or until a further step uses it up, which is assumed to take a second. Only the time that a site spends unreacted is counted, so a rate can exceed that step's. The rate includes the wait for a molecule, so it can't exceed the collisions, and methods that all reach that limit may still differ on the barrier. Tunnelling, other conformers and a weakly bound molecule's free gliding are left out, so the spread isn't the whole error. These are single steps on an ideal face, and not rates of growth."}, "known_errors": ["This method's transition states missed our check against measurements: r²SCAN+rVV10 put 18 of 19, mostly of small molecules on silicon and metals, lower against the gas than experiments do, and was off by 0.38 eV on average (76% of their mean size, or 3.7 decades in a rate at 250 °C), and rev-vdW-DF2 by 0.30 eV (59%). A second check judged r²SCAN+rVV10's mean errors by pass marks that we fixed beforehand. Its measurements are mostly of small molecules, and its desorptions mostly of weakly bound ones, near 200 K. The 55 free-energy barriers to desorption from metals were 22% off, mostly too high, which passes, but is no better than guessing one value for all (rev-vdW-DF2 was 30% off, mostly too low, and misses). Without Au and Ag r²SCAN+rVV10's error is 32%, which would miss. The 31 on bare oxides and graphite were 18% off, which passes (rev-vdW-DF2 was 29% off, and misses). The 20 prefactors of desorption were 1.5 decades off, mostly too high, which only just passes, but is no better than guessing one value for all. The 16 free-energy barriers to a first reaction on metals were 26% off, mostly too low, which misses (rev-vdW-DF2 was 26% off, mostly too low, and misses). The 14 free-energy barriers to a layer's decomposition on metals were 51% off, mostly too high, which misses, and is no better than guessing one value for all (rev-vdW-DF2 was 50% off, and misses). The worst was four times too high, in a perfect layer that left its fragments no free site, and 3 more layers gave no value. The 10 chances that a precursor reacts at a collision were 4.2 decades off, too high in 8, which misses, and is no better than guessing one value for all (rev-vdW-DF2 was 4.0 decades off, too high in 8, and misses). About half of those references are our estimates from the dose that saturates a face, whereas the calculation is for its best site. The 12 chances that H₂ or CH₄ reacts at a collision with a metal were 1.6 decades off, too high in 12, which passes (rev-vdW-DF2 was 1.0 decades off, too high in 10, and passes). The 43 full layers' densities were 27% off, which misses. On metals the outcome was right for 42 of 43 molecules that react on heating, and 18 of 27 that leave whole, which misses. Another 5 of its slowest cases hadn't ended. No rate was checked for a precursor of Mo, Ru or Hf, on a native oxide, or for any precursor on a layer.", "The layer is one packing in a small periodic cell, on an ideal slab, and a missing molecule repeats in every cell. A real layer has a range of gaps, and boundaries and dirt, and can spread aside to make room. A co-reactant can also change it, as by hydrolysing a silane's remaining ligands. So these numbers don't say whether a real film grows. No barrier in a layer has been checked against a measurement.", "Forty cases on layers were searched again, from another seed and with twice the effort. In r²SCAN+rVV10, 76 bound states moved by 0.06 eV on average (5% of the binding), and three were lower by 0.2 to 0.9 eV. 126 reactions' tops moved by 0.15 eV (13% of their mean distance from the gas's level): 12 were lower by 0.2 to 1.3 eV, and 14 higher by 0.2 to 1.0. So the fastest rate at 250 °C moved over a hundredfold on 17 of 75 faces. Both searches share their potentials and their rules for sites, and can miss the same path.", "Outside the rates, energies are electronic ones, extrapolated to no smearing, with no zero-point, thermal or entropy terms and no spin–orbit coupling. They hold for this slab and coverage, and the slab's size wasn't varied for this case.", "These are calculated steps on ideal slabs, and no forecast of whether or where a film grows, even where the methods agree. A rule that we built on such steps called 22 of 50 published cases of selective deposition rightly (44%), where always saying “no selectivity” gets 25."], "doubts": ["This is one patch of 1.1 nm² of one glass, whose sites differ from each other and from other patches'."], "on_the_full_layer": {"the_layer_alone": {"room_above_the_roomiest_site_Å": 4.2, "gap_eV": {"r²SCAN+rVV10": 2.92, "HSE06-D3(BJ)": 3.62}, "band_edges_from_the_vacuum_eV": {"r²SCAN+rVV10": {"highest_filled": -4.69, "lowest_empty": -1.76}, "HSE06-D3(BJ)": {"highest_filled": -5.1, "lowest_empty": -1.47}}, "dipole_e_Å": 0.1}, "binding": {"value": {"quantity": "adsorption energy of the whole precursor, which is negative where it binds", "eV": {"r²SCAN+rVV10": -1.31, "HSE06-D3(BJ)": -1.45, "optB88-vdW": -1.65, "rev-vdW-DF2": -1.18, "ωB97M-V": -1.56}, "agreement": "The slab's 5 methods with dispersion agree on the sign, and span 0.47 eV, or 36% of r²SCAN+rVV10's value."}, "held_by": "no bond or hydrogen bond, going by distances", "shortest_distances_Å": {"its H to the face's Al": 2.79}, "height_of_its_Ru_above_the_undisturbed_layer's_highest_heavy_atom_Å": -1.1, "bader_charge_of_the_bound_molecule_e": -0.03}, "reactions": [{"sort": "scission of its Ru–EtCp bond", "equation": "Ru(EtCp)₂ → Ru(EtCp)* + EtCp*", "outcome": "Its products didn't keep their bonds as DFT relaxed them."}, {"sort": "an attack at the inhibitor's own N–H", "equation": "[C₆H₅N]H* + Ru(EtCp)₂ → [C₆H₅N]Ru(EtCp)* + EtCpH", "outcome": "DFT converged a saddle. On the way in between the inhibitors, the potential found no hump that lay above both its own top of the reaction and a level 1.1 eV under the gas.", "doubts": ["Some of these results are doubtful; see the notes after them."], "values": [{"quantity": "energy of the saddle, from the layer and the gas apart", "eV": {"r²SCAN+rVV10": 2.63, "HSE06-D3(BJ)": 2.64, "optB88-vdW": 2.14, "rev-vdW-DF2": 2.6, "ωB97M-V": 2.73}, "agreement": "The slab's 5 methods with dispersion agree on the sign, and span 0.59 eV, or 22% of r²SCAN+rVV10's value."}, {"quantity": "barrier, from the bound precursor to the saddle", "eV": {"r²SCAN+rVV10": 3.94, "HSE06-D3(BJ)": 4.09, "optB88-vdW": 3.79, "rev-vdW-DF2": 3.78, "ωB97M-V": 4.29}, "agreement": "The slab's 5 methods with dispersion span 0.51 eV, or 13% of r²SCAN+rVV10's value."}, {"quantity": "reaction energy with all the products on the surface, from the layer and the gas apart", "eV": {"r²SCAN+rVV10": 1.21, "HSE06-D3(BJ)": 1.42, "optB88-vdW": 0.74, "rev-vdW-DF2": 1.22, "ωB97M-V": 1.32}, "agreement": "The slab's 5 methods with dispersion agree on the sign, and span 0.68 eV, or 56% of r²SCAN+rVV10's value."}, {"quantity": "reaction energy with its last product in the gas, from the layer and the gas apart", "eV": {"r²SCAN+rVV10": 2.04, "HSE06-D3(BJ)": 2.06, "optB88-vdW": 1.66, "rev-vdW-DF2": 1.92, "ωB97M-V": 2.17}, "agreement": "The slab's 5 methods with dispersion agree on the sign, and span 0.51 eV, or 25% of r²SCAN+rVV10's value."}], "states": [{"state": "the reaction's top", "energy_eV": 2.63, "lengths_Å": {"H107–C143": 1.38, "Ru142–N100": 2.28, "N100–H107": 1.43, "Ru142–C143": 2.35, "Ru142–C144": 2.97, "Ru142–C147": 3.79, "Ru142–C148": 3.87, "Ru142–C149": 3.14}, "height_of_its_Ru_above_the_undisturbed_layer's_highest_heavy_atom_Å": -1.3, "bonded_neighbours_Å": {"N100": "C101 1.39, Al88 1.81, Ru142 2.28", "H107": "C143 1.38, Ru142 1.83", "Ru142": "H107 1.83, H108 1.91, C165 2.11, C159 2.12, C164 2.14, C163 2.14, C160 2.15, C143 2.35, N100 2.28", "C143": "H150 1.11, H107 1.38, C149 1.48, C144 1.49, Ru142 2.35"}, "bader_charges_e": {"N100": -1.6, "H107": 0.27, "Ru142": 0.73, "C143": -0.27}, "gap_eV": {"r²SCAN+rVV10": 2.39, "HSE06-D3(BJ)": 3.39}, "dipole_e_Å": 0.15}, {"state": "the products on the surface", "energy_eV": 1.21, "lengths_Å": {"H107–C143": 1.09, "Ru142–N100": 2.24, "N100–H107": 2.49, "Ru142–C143": 2.78, "Ru142–C144": 2.32, "Ru142–C147": 2.16, "Ru142–C148": 2.14, "Ru142–C149": 2.26}, "height_of_its_Ru_above_the_undisturbed_layer's_highest_heavy_atom_Å": -1.6, "bonded_neighbours_Å": {"N100": "C101 1.38, Al88 1.82, Ru142 2.24", "H107": "C143 1.09", "Ru142": "9 C at 2.14 to 2.32, N100 2.24", "C143": "H107 1.09, H150 1.11, C149 1.51, C144 1.51"}, "bader_charges_e": {"N100": -1.58, "H107": 0.04, "Ru142": 0.83, "C143": 0.07}, "gap_eV": {"r²SCAN+rVV10": 2.39, "HSE06-D3(BJ)": 3.03}, "dipole_e_Å": 0.19}, {"state": "the surface without what leaves", "energy_eV": 2.04, "lengths_Å": {"Ru142–N100": 2.02}, "height_of_its_Ru_above_the_undisturbed_layer's_highest_heavy_atom_Å": -1.8, "bonded_neighbours_Å": {"N100": "C101 1.37, Al88 1.78, Ru142 2.02", "Ru142": "N100 2.02, C159 2.10, C164 2.14, C165 2.15, C160 2.15, C163 2.19, C101 2.25, C102 2.28"}, "bader_charges_e": {"N100": -1.6, "Ru142": 0.73}, "gap_eV": {"r²SCAN+rVV10": 2.23, "HSE06-D3(BJ)": 3.34}, "dipole_e_Å": 0.28}], "positions_Å": {"the reaction's top": "Al88 0.31 6.56 16.26; N100 0.65 5.96 17.93; C101 -0.22 5.84 19.00; H107 1.70 6.73 18.52; Ru142 2.54 5.15 18.92; C143 2.64 7.49 19.18; C144 3.14 7.53 20.59; C145 2.29 7.29 21.79; C146 2.67 8.14 23.00; C147 4.43 8.00 20.56; C148 4.81 8.27 19.20; C149 3.77 7.98 18.37; H150 1.77 8.17 19.12; H151 1.25 7.47 21.52; H152 2.32 6.23 22.08; H153 2.00 7.94 23.84; H154 2.62 9.20 22.76; H155 3.69 7.92 23.34; H156 5.06 8.17 21.42; H157 5.78 8.66 18.89; H158 3.77 8.10 17.30; C159 4.64 4.85 18.99; C160 4.03 4.01 19.97; C161 4.33 4.03 21.43; C162 3.25 3.38 22.29; C163 3.14 3.12 19.26; C164 3.20 3.41 17.87; C165 4.13 4.50 17.70; H166 5.31 5.67 19.20; H167 5.28 3.52 21.60; H168 4.49 5.07 21.74; H169 3.14 2.32 22.06; H170 2.28 3.86 22.14; H171 3.49 3.46 23.35; H172 2.50 2.38 19.71; H173 2.64 2.95 17.07; H174 4.43 4.92 16.75"}, "notes_on_the_results": {"doubts": ["Its saddle wasn't followed down to the reactants and the products."]}}], "rates": {"celsius": [150, 250, 350], "gas_pressure_Pa": 10, "log10_collisions_with_a_site_per_second": [4.2, 4.1, 4.1], "the_whole_molecule": {"vibrations": "estimated", "entropy_of_adsorption_J_per_mol_K_at_250_C_and_1_bar": -198, "desorption": {"log10_prefactor_per_second_at_250_C": 18.2, "arrhenius_activation_energy_eV_at_250_C": {"r²SCAN+rVV10": 1.2, "rev-vdW-DF2": 1.07, "optB88-vdW": 1.54, "HSE06-D3(BJ)": 1.34, "ωB97M-V": 1.44}, "log10_rate_constant_per_second": {"r²SCAN+rVV10": [4.0, 6.7, 8.5], "rev-vdW-DF2": [5.5, 8.0, 9.6], "optB88-vdW": [-0.1, 3.4, 5.8], "HSE06-D3(BJ)": [2.3, 5.4, 7.4], "ωB97M-V": [1.0, 4.3, 6.6], "spread": [5.6, 4.6, 3.8]}}, "log10_share_of_sites_taken_if_it_did_not_react": {"r²SCAN+rVV10": [-0.2, -2.6, -4.5], "rev-vdW-DF2": [-1.4, -3.8, -5.5], "optB88-vdW": [0.0, -0.1, -1.7], "HSE06-D3(BJ)": [0.0, -1.3, -3.3], "ωB97M-V": [0.0, -0.4, -2.5], "spread": [1.4, 3.7, 3.8]}}, "reactions": [{"equation": "[C₆H₅N]H* + Ru(EtCp)₂ → [C₆H₅N]Ru(EtCp)* + EtCpH, where the inhibitor's group is in square brackets", "vibrations": "estimated", "over_its_transition_state_from_the_bound_molecule": {"log10_prefactor_per_second_at_250_C": 14.0, "arrhenius_activation_energy_eV_at_250_C": {"r²SCAN+rVV10": 3.79, "rev-vdW-DF2": 3.62, "optB88-vdW": 3.63, "HSE06-D3(BJ)": 3.93, "ωB97M-V": 4.13}, "log10_rate_constant_per_second": {"r²SCAN+rVV10": [-31.1, -22.5, -16.6], "rev-vdW-DF2": [-29.1, -20.9, -15.3], "optB88-vdW": [-29.3, -21.0, -15.4], "HSE06-D3(BJ)": [-32.8, -23.9, -17.8], "ωB97M-V": [-35.2, -25.8, -19.4], "spread": [6.1, 4.9, 4.1]}}, "log10_reverse_rate_constant_per_second": {"r²SCAN+rVV10": [-0.2, 2.7, 4.7], "rev-vdW-DF2": [0.4, 3.2, 5.1], "optB88-vdW": [0.2, 3.1, 5.0], "HSE06-D3(BJ)": [2.3, 4.7, 6.4], "ωB97M-V": [0.0, 2.9, 4.9], "spread": [2.5, 2.0, 1.7]}, "desorption_of_its_by_product": {"log10_prefactor_per_second_at_250_C": 19.6, "arrhenius_activation_energy_eV_at_250_C": {"r²SCAN+rVV10": 0.71, "optB88-vdW": 0.79, "ωB97M-V": 0.72}, "log10_rate_constant_per_second": {"r²SCAN+rVV10": [11.2, 12.8, "at once"], "rev-vdW-DF2": [12.8, "at once", "at once"], "optB88-vdW": [10.2, 12.0, "at once"], "HSE06-D3(BJ)": ["at once", "at once", "at once"], "ωB97M-V": [11.0, 12.7, "at once"]}}, "log10_chance_that_a_colliding_molecule_reacts_before_it_leaves": {"r²SCAN+rVV10": [-35.1, -29.2, -25.2], "rev-vdW-DF2": [-34.6, -28.8, -24.9], "optB88-vdW": [-29.1, -24.4, -21.1], "HSE06-D3(BJ)": [-35.1, -29.2, -25.2], "ωB97M-V": [-36.2, -30.1, -26.0], "spread": [7.1, 5.7, 4.9]}, "log10_rate_per_site_per_second": {"r²SCAN+rVV10": [-31.3, -25.1, -21.1], "rev-vdW-DF2": [-30.5, -24.7, -20.8], "optB88-vdW": [-29.3, -21.1, -17.0], "HSE06-D3(BJ)": [-32.8, -25.1, -21.1], "ωB97M-V": [-35.2, -26.2, -21.9], "spread": [5.9, 5.1, 4.9]}}]}}, "on_the_layer_with_one_molecule_missing": {"the_layer_alone": {"room_above_the_roomiest_site_Å": 4.9, "gap_eV": {"r²SCAN+rVV10": 3.06, "HSE06-D3(BJ)": 3.73}, "band_edges_from_the_vacuum_eV": {"r²SCAN+rVV10": {"highest_filled": -5.02, "lowest_empty": -1.97}, "HSE06-D3(BJ)": {"highest_filled": -5.44, "lowest_empty": -1.72}}, "dipole_e_Å": -0.11}, "binding": {"doubts": ["Some of these results are doubtful; see the notes after them."], "value": {"quantity": "adsorption energy of the whole precursor, which is negative where it binds", "eV": {"r²SCAN+rVV10": -1.3, "HSE06-D3(BJ)": -1.45, "optB88-vdW": -1.68, "rev-vdW-DF2": -1.16, "ωB97M-V": -1.53}, "agreement": "The slab's 5 methods with dispersion agree on the sign, and span 0.52 eV, or 40% of r²SCAN+rVV10's value."}, "held_by": "no bond or hydrogen bond, going by distances", "shortest_distances_Å": {"its H to the face's Al": 2.73}, "height_of_its_Ru_above_the_undisturbed_layer's_highest_heavy_atom_Å": -1.2, "bader_charge_of_the_bound_molecule_e": -0.03, "notes_on_the_results": {"doubts": ["The bound precursor comes within 2.9 Å of its periodic image, so its energy includes that contact."]}}, "reactions": [{"sort": "scission of its Ru–EtCp bond", "equation": "Ru(EtCp)₂ → Ru(EtCp)* + EtCp*", "outcome": "DFT converged a saddle. On the way in between the inhibitors, the potential found no hump that lay above both its own top of the reaction and a level 1.1 eV under the gas.", "doubts": ["Some of these results are doubtful; see the notes after them."], "values": [{"quantity": "energy of the saddle, from the layer and the gas apart", "eV": {"r²SCAN+rVV10": 2.94, "HSE06-D3(BJ)": 2.8, "optB88-vdW": 2.37, "rev-vdW-DF2": 2.97, "ωB97M-V": 2.85}, "agreement": "The slab's 5 methods with dispersion agree on the sign, and span 0.60 eV, or 20% of r²SCAN+rVV10's value."}, {"quantity": "barrier, from the bound precursor to the saddle", "eV": {"r²SCAN+rVV10": 4.24, "HSE06-D3(BJ)": 4.25, "optB88-vdW": 4.04, "rev-vdW-DF2": 4.13, "ωB97M-V": 4.38}, "agreement": "The slab's 5 methods with dispersion span 0.34 eV, or 8% of r²SCAN+rVV10's value."}, {"quantity": "that top less the same reaction's on the clean face, each from its own reactants apart, in its own cell and at its own best site, which needn't be the same one", "eV": {"r²SCAN+rVV10": 2.32, "HSE06-D3(BJ)": 2.28, "optB88-vdW": 2.03, "rev-vdW-DF2": 2.26, "ωB97M-V": 2.16}, "agreement": "The slab's 5 methods with dispersion agree on the sign, and span 0.29 eV, or 13% of r²SCAN+rVV10's value."}, {"quantity": "reaction energy with all the products on the surface, from the layer and the gas apart", "eV": {"r²SCAN+rVV10": 2.49, "HSE06-D3(BJ)": 2.38, "optB88-vdW": 1.91, "rev-vdW-DF2": 2.51, "ωB97M-V": 2.34}, "agreement": "The slab's 5 methods with dispersion agree on the sign, and span 0.60 eV, or 24% of r²SCAN+rVV10's value."}], "states": [{"state": "the reaction's top", "energy_eV": 2.94, "lengths_Å": {"Ru128–O69": 2.09, "C151–Al80": 2.01, "Ru128–C145": 3.87, "Ru128–C146": 4.37, "Ru128–C149": 4.39, "Ru128–C150": 3.94, "Ru128–C151": 3.53, "O69–Al80": 1.77}, "height_of_its_Ru_above_the_undisturbed_layer's_highest_heavy_atom_Å": -3.3, "other_changes_among_the_surface's_own_bonds": "O70–Al84 formed, and O46–Al80 parted", "bonded_neighbours_Å": {"O69": "Al68 1.77, Al80 1.77, Ru128 2.09", "Al80": "O69 1.77, O61 1.78, O76 1.84, C151 2.01", "Ru128": "C135 2.08, C129 2.09, C134 2.09, C133 2.13, C130 2.14, O69 2.09", "C145": "H152 1.08, C146 1.37, C151 1.47", "C146": "C145 1.37, C149 1.44, C147 1.50", "C149": "H158 1.08, C150 1.36, C146 1.44", "C150": "H159 1.08, C149 1.36, C151 1.47", "C151": "H160 1.11, C150 1.47, C145 1.47, Al80 2.01"}, "bader_charges_e": {"O69": -1.61, "Al80": 2.54, "Ru128": 0.71, "C145": -0.09, "C146": -0.04, "C149": -0.06, "C150": -0.06, "C151": -0.66}, "gap_eV": {"r²SCAN+rVV10": 2.11, "HSE06-D3(BJ)": 3.09}, "dipole_e_Å": 0.05}, {"state": "the products on the surface", "energy_eV": 2.49, "lengths_Å": {"Ru128–O69": 2.14, "C151–Al80": 2.01, "Ru128–C145": 4.4, "Ru128–C146": 4.92, "Ru128–C149": 5.05, "Ru128–C150": 4.64, "Ru128–C151": 4.16, "O69–Al80": 1.77}, "height_of_its_Ru_above_the_undisturbed_layer's_highest_heavy_atom_Å": -3.7, "other_changes_among_the_surface's_own_bonds": "O70–Al84 formed, and O46–Al80 parted", "bonded_neighbours_Å": {"O69": "Al68 1.76, Al80 1.77, Ru128 2.14", "Al80": "O69 1.77, O61 1.80, O76 1.85, C151 2.01", "Ru128": "C135 2.08, C134 2.10, C129 2.11, C130 2.12, C133 2.14, O69 2.14, O86 2.24", "C145": "H152 1.08, C146 1.37, C151 1.47", "C146": "C145 1.37, C149 1.44, C147 1.50", "C149": "H158 1.08, C150 1.36, C146 1.44", "C150": "H159 1.08, C149 1.36, C151 1.47", "C151": "H160 1.11, C150 1.47, C145 1.47, Al80 2.01"}, "bader_charges_e": {"O69": -1.61, "Al80": 2.54, "Ru128": 0.74, "C145": -0.08, "C146": -0.05, "C149": -0.07, "C150": -0.06, "C151": -0.64}, "gap_eV": {"r²SCAN+rVV10": 2.25, "HSE06-D3(BJ)": 3.24}, "dipole_e_Å": 0.0}], "notes_on_the_results": {"doubts": ["Its saddle wasn't followed down to the reactants and the products."]}}, {"sort": "an attack at the inhibitor's own N–H", "equation": "[C₆H₅N]H* + Ru(EtCp)₂ → [C₆H₅N]Ru(EtCp)* + EtCpH", "outcome": "DFT converged a saddle, which in the learned potential leads from the whole precursor to the products. On the way in between the inhibitors, the potential found no hump that lay above both its own top of the reaction and a level 1.1 eV under the gas.", "values": [{"quantity": "energy of the saddle, from the layer and the gas apart", "eV": {"r²SCAN+rVV10": 2.45, "HSE06-D3(BJ)": 2.57, "optB88-vdW": 2.07, "rev-vdW-DF2": 2.51, "ωB97M-V": 2.75}, "agreement": "The slab's 5 methods with dispersion agree on the sign, and span 0.68 eV, or 28% of r²SCAN+rVV10's value."}, {"quantity": "barrier, from the bound precursor to the saddle", "eV": {"r²SCAN+rVV10": 3.75, "HSE06-D3(BJ)": 4.02, "optB88-vdW": 3.75, "rev-vdW-DF2": 3.67, "ωB97M-V": 4.28}, "agreement": "The slab's 5 methods with dispersion span 0.61 eV, or 16% of r²SCAN+rVV10's value."}, {"quantity": "reaction energy with all the products on the surface, from the layer and the gas apart", "eV": {"r²SCAN+rVV10": 1.19, "HSE06-D3(BJ)": 1.33, "optB88-vdW": 0.74, "rev-vdW-DF2": 1.22, "ωB97M-V": 1.36}, "agreement": "The slab's 5 methods with dispersion agree on the sign, and span 0.62 eV, or 52% of r²SCAN+rVV10's value."}, {"quantity": "reaction energy with its last product in the gas, from the layer and the gas apart", "eV": {"r²SCAN+rVV10": 1.92, "HSE06-D3(BJ)": 1.92, "optB88-vdW": 1.62, "rev-vdW-DF2": 1.88, "ωB97M-V": 2.02}, "agreement": "The slab's 5 methods with dispersion agree on the sign, and span 0.40 eV, or 21% of r²SCAN+rVV10's value."}], "states": [{"state": "the reaction's top", "energy_eV": 2.45, "lengths_Å": {"H107–C129": 1.36, "Ru128–N100": 2.26, "N100–H107": 1.39, "Ru128–C129": 2.95, "Ru128–C130": 3.17, "Ru128–C133": 2.66, "Ru128–C134": 2.13, "Ru128–C135": 2.21}, "height_of_its_Ru_above_the_undisturbed_layer's_highest_heavy_atom_Å": -1.3, "bonded_neighbours_Å": {"N100": "C101 1.43, Al84 1.88, Ru128 2.26", "H107": "C129 1.36", "Ru128": "C145 2.12, C134 2.13, C149 2.15, C146 2.17, C151 2.19, C150 2.21, C135 2.21, N100 2.26", "C129": "H136 1.09, H107 1.36, C130 1.44, C135 1.48"}, "bader_charges_e": {"N100": -1.49, "H107": 0.3, "Ru128": 0.78, "C129": -0.18}, "gap_eV": {"r²SCAN+rVV10": 1.85, "HSE06-D3(BJ)": 2.78}, "dipole_e_Å": 0.03}, {"state": "the products on the surface", "energy_eV": 1.19, "lengths_Å": {"H107–C129": 1.1, "Ru128–N100": 2.16, "N100–H107": 2.83, "Ru128–C129": 3.27, "Ru128–C130": 3.7, "Ru128–C133": 3.21, "Ru128–C134": 2.22, "Ru128–C135": 2.19}, "height_of_its_Ru_above_the_undisturbed_layer's_highest_heavy_atom_Å": -1.6, "bonded_neighbours_Å": {"N100": "C101 1.39, Al84 1.82, Ru128 2.16", "H107": "C129 1.10", "Ru128": "H112 1.96, 8 C at 2.12 to 2.53, N100 2.16", "C129": "H107 1.10, H136 1.10, C130 1.50, C135 1.52"}, "bader_charges_e": {"N100": -1.56, "H107": 0.04, "Ru128": 0.84, "C129": 0.03}, "gap_eV": {"r²SCAN+rVV10": 2.02, "HSE06-D3(BJ)": 2.98}, "dipole_e_Å": 0.15}, {"state": "the surface without what leaves", "energy_eV": 1.92, "lengths_Å": {"Ru128–N100": 2.03}, "height_of_its_Ru_above_the_undisturbed_layer's_highest_heavy_atom_Å": -1.8, "bonded_neighbours_Å": {"N100": "C101 1.38, Al84 1.82, Ru128 2.03", "Ru128": "N100 2.03, C145 2.11, C151 2.13, C150 2.13, C146 2.14, C149 2.19, C106 2.33, C101 2.41"}, "bader_charges_e": {"N100": -1.58, "Ru128": 0.69}, "gap_eV": {"r²SCAN+rVV10": 2.43, "HSE06-D3(BJ)": 3.49}, "dipole_e_Å": 0.08}], "positions_Å": {"the reaction's top": "Al84 7.80 10.72 15.96; N100 7.98 9.78 17.57; C101 9.17 10.28 18.19; H107 8.16 8.42 17.73; Ru128 6.23 9.57 18.99; C129 7.97 7.26 18.42; C130 8.60 7.58 19.68; C131 10.07 7.44 19.95; C132 10.82 6.66 18.87; C133 7.62 7.96 20.59; C134 6.32 7.71 20.03; C135 6.52 7.41 18.66; H136 8.33 6.35 17.95; H137 10.52 8.43 20.07; H138 10.18 6.94 20.92; H139 10.34 5.70 18.67; H140 11.84 6.45 19.19; H141 10.87 7.21 17.93; H142 7.81 8.28 21.61; H143 5.44 7.55 20.63; H144 5.77 6.96 18.01; C145 4.32 10.05 18.21; C146 4.13 9.58 19.55; C147 3.25 8.43 19.91; C148 2.96 8.31 21.40; C149 4.88 10.46 20.40; C150 5.42 11.53 19.62; C151 5.06 11.27 18.28; H152 3.90 9.63 17.31; H153 2.31 8.59 19.38; H154 3.66 7.49 19.52; H155 2.47 9.20 21.77; H156 3.88 8.17 21.99; H157 2.31 7.45 21.60; H158 4.96 10.36 21.48; H159 5.97 12.38 19.99; H160 5.30 11.87 17.42"}}], "rates": {"celsius": [150, 250, 350], "gas_pressure_Pa": 10, "log10_collisions_with_a_site_per_second": [4.2, 4.1, 4.1], "the_whole_molecule": {"vibrations": "estimated", "entropy_of_adsorption_J_per_mol_K_at_250_C_and_1_bar": -198, "desorption": {"log10_prefactor_per_second_at_250_C": 18.2, "arrhenius_activation_energy_eV_at_250_C": {"r²SCAN+rVV10": 1.18, "rev-vdW-DF2": 1.05, "optB88-vdW": 1.56, "HSE06-D3(BJ)": 1.33, "ωB97M-V": 1.42}, "log10_rate_constant_per_second": {"r²SCAN+rVV10": [4.1, 6.9, 8.7], "rev-vdW-DF2": [5.7, 8.1, 9.7], "optB88-vdW": [-0.4, 3.2, 5.6], "HSE06-D3(BJ)": [2.3, 5.4, 7.4], "ωB97M-V": [1.3, 4.6, 6.7], "spread": [6.1, 4.9, 4.1]}}, "log10_share_of_sites_taken_if_it_did_not_react": {"r²SCAN+rVV10": [-0.3, -2.7, -4.6], "rev-vdW-DF2": [-1.5, -4.0, -5.6], "optB88-vdW": [0.0, 0.0, -1.5], "HSE06-D3(BJ)": [0.0, -1.3, -3.3], "ωB97M-V": [0.0, -0.6, -2.6], "spread": [1.5, 4.0, 4.1]}}, "reactions": [{"equation": "Ru(EtCp)₂ → Ru(EtCp)* + EtCp*", "note": "By r²SCAN+rVV10 at 150 °C its product mostly falls back, so its rate rests on the assumed further step, and would be higher if that is quicker.", "vibrations": "estimated", "over_its_transition_state_from_the_bound_molecule": {"log10_prefactor_per_second_at_250_C": 13.5, "log10_rate_constant_per_second": {"r²SCAN+rVV10": [-36.5, -26.9, -20.4], "rev-vdW-DF2": [-35.2, -25.9, -19.5], "optB88-vdW": [-34.1, -25.0, -18.8], "HSE06-D3(BJ)": [-36.6, -27.0, -20.5], "ωB97M-V": [-38.1, -28.3, -21.6], "spread": [4.0, 3.3, 2.8]}}, "log10_rate_per_site_per_second_if_it_were_the_only_reaction": {"r²SCAN+rVV10": [-44.9, -38.8, -34.8], "rev-vdW-DF2": [-44.8, -38.9, -35.0], "optB88-vdW": [-42.2, -34.2, -30.1], "HSE06-D3(BJ)": [-45.2, -37.8, -33.9], "ωB97M-V": [-45.7, -37.5, -33.6], "spread": [3.5, 4.7, 4.9]}}, {"equation": "[C₆H₅N]H* + Ru(EtCp)₂ → [C₆H₅N]Ru(EtCp)* + EtCpH, where the inhibitor's group is in square brackets", "vibrations": "estimated", "over_its_transition_state_from_the_bound_molecule": {"log10_prefactor_per_second_at_250_C": 12.2, "arrhenius_activation_energy_eV_at_250_C": {"r²SCAN+rVV10": 3.61, "rev-vdW-DF2": 3.54, "optB88-vdW": 3.61, "HSE06-D3(BJ)": 3.88, "ωB97M-V": 4.14}, "log10_rate_constant_per_second": {"r²SCAN+rVV10": [-30.8, -22.6, -17.0], "rev-vdW-DF2": [-30.0, -21.9, -16.4], "optB88-vdW": [-30.9, -22.6, -17.1], "HSE06-D3(BJ)": [-34.1, -25.2, -19.2], "ωB97M-V": [-37.2, -27.7, -21.3], "spread": [7.2, 5.8, 4.9]}}, "log10_reverse_rate_constant_per_second": {"r²SCAN+rVV10": [-1.6, 1.0, 2.8], "rev-vdW-DF2": [-1.9, 0.8, 2.6], "optB88-vdW": [-2.4, 0.4, 2.2], "HSE06-D3(BJ)": [-1.3, 1.2, 3.0], "ωB97M-V": [-3.0, -0.2, 1.8], "spread": [1.7, 1.4, 1.2]}, "desorption_of_its_by_product": {"log10_prefactor_per_second_at_250_C": 18.4, "arrhenius_activation_energy_eV_at_250_C": {"r²SCAN+rVV10": 0.61, "optB88-vdW": 0.76}, "log10_rate_constant_per_second": {"r²SCAN+rVV10": [11.1, 12.6, "at once"], "rev-vdW-DF2": [12.0, "at once", "at once"], "optB88-vdW": [9.4, 11.1, 12.3], "HSE06-D3(BJ)": [12.8, "at once", "at once"], "ωB97M-V": [12.0, "at once", "at once"], "spread": [3.4, null, null]}}, "log10_chance_that_a_colliding_molecule_reacts_before_it_leaves": {"r²SCAN+rVV10": [-35.0, -29.5, -25.7], "rev-vdW-DF2": [-35.7, -30.0, -26.2], "optB88-vdW": [-30.5, -25.8, -22.6], "HSE06-D3(BJ)": [-36.4, -30.6, -26.7], "ωB97M-V": [-38.5, -32.3, -28.1], "spread": [8.0, 6.5, 5.5]}, "log10_rate_per_site_per_second_if_it_were_the_only_reaction": {"r²SCAN+rVV10": [-31.1, -25.3, -21.6], "rev-vdW-DF2": [-31.5, -25.9, -22.1], "optB88-vdW": [-30.9, -22.7, -18.6], "HSE06-D3(BJ)": [-34.1, -26.5, -22.6], "ωB97M-V": [-37.2, -28.3, -24.0], "spread": [6.3, 5.6, 5.4]}}]}}, "run_times": ["annealing of the layer with the learned potential PET-MAD and D3(BJ), 2 runs (127 to 141 atoms): 373 to 478 s each on 16 vCPUs (AMD EPYC).", "search for the precursor's poses on the layer with the learned potential PET-MAD and D3(BJ), 2 runs (160 to 174 atoms): 1,117 to 1,224 s each on 16 vCPUs (AMD EPYC).", "search for the precursor's reaction in the layer with the learned potential PET-MAD and D3(BJ), 4 runs (160 to 174 atoms): 3,342 to 4,158 s each on 16 vCPUs (AMD EPYC, Intel Xeon).", "r²SCAN+rVV10 relaxation of a molecule in the DFT code, with the learned potential PET-MAD choosing the steps, 2 runs (33 atoms): 48 to 336 s each on 16 vCPUs (AMD EPYC).", "r²SCAN+rVV10 single point of a molecule in the DFT code, with a search for lower electronic states (33 atoms): 36 s on 16 vCPUs (AMD EPYC).", "r²SCAN+rVV10 relaxation, with the learned potential PET-MAD choosing the steps, 20 runs (127 to 174 atoms): 20 to 685 s each on 16 vCPUs (AMD EPYC, Intel Xeon).", "anneals by molecular dynamics, and relaxations with a learned potential, and not DFT, 6 runs (160 to 174 atoms): 132 to 222 s each on one shared H100.", "r²SCAN+rVV10 single point, with a search for lower electronic states, 12 runs (127 to 174 atoms): 73 to 519 s each on 16 vCPUs (AMD EPYC, Intel Xeon).", "r²SCAN+rVV10 search for a saddle in the DFT code, with the learned potential PET-MAD choosing the steps, 5 runs (160 to 174 atoms): 202 to 549 s each on 16 vCPUs (AMD EPYC, Intel Xeon).", "r²SCAN+rVV10 relaxation of a molecule in the DFT code, with the learned potential PET-MAD choosing the steps (17 atoms): 26 s on 8 vCPUs (AMD EPYC).", "r²SCAN+rVV10 single point of a molecule in the DFT code, with a search for lower electronic states (17 atoms): 52 s on 8 vCPUs (AMD EPYC).", "rev-vdW-DF2 single point, with a search for lower electronic states, 2 runs (127 to 141 atoms): 32 to 95 s each on 16 vCPUs (AMD EPYC, Intel Xeon).", "optB88-vdW single point, with a search for lower electronic states, 2 runs (127 to 141 atoms): 29 to 93 s each on 16 vCPUs (AMD EPYC, Intel Xeon).", "HSE06-D3(BJ) single point, with a search for lower electronic states, 2 runs (127 to 141 atoms): 246 to 340 s each on 16 vCPUs (Intel Xeon).", "ωB97M-V single point, with a search for lower electronic states, 2 runs (127 to 141 atoms): 525 to 1,567 s each on 16 vCPUs (AMD EPYC, Intel Xeon).", "rev-vdW-DF2 single point of a molecule in the DFT code, with a search for lower electronic states (33 atoms): 32 s on 16 vCPUs (AMD EPYC).", "optB88-vdW single point of a molecule in the DFT code, with a search for lower electronic states (33 atoms): 22 s on 16 vCPUs (AMD EPYC).", "HSE06-D3(BJ) single point of a molecule in the DFT code, with a search for lower electronic states (33 atoms): 10 s on one H200.", "ωB97M-V single point of a molecule in the DFT code, with a search for lower electronic states (33 atoms): 20 s on one H200.", "rev-vdW-DF2 single point of a molecule in the DFT code, with a search for lower electronic states (17 atoms): 24 s on 8 vCPUs (AMD EPYC).", "optB88-vdW single point of a molecule in the DFT code, with a search for lower electronic states (17 atoms): 18 s on 8 vCPUs (AMD EPYC).", "HSE06-D3(BJ) single point of a molecule in the DFT code, with a search for lower electronic states (17 atoms): 34 s on 8 vCPUs (AMD EPYC).", "ωB97M-V single point of a molecule in the DFT code, with a search for lower electronic states (17 atoms): 67 s on 8 vCPUs (AMD EPYC).", "rev-vdW-DF2 single points on 4 structures in the DFT code, with a search for lower electronic states (174 atoms): 186 s on 16 vCPUs (AMD EPYC).", "optB88-vdW single points on 4 structures in the DFT code, with a search for lower electronic states (174 atoms): 248 s on 16 vCPUs (Intel Xeon).", "HSE06-D3(BJ) single points on 4 structures in the DFT code, with a search for lower electronic states (174 atoms): 4,305 s on 16 vCPUs (Intel Xeon).", "ωB97M-V single points on 4 structures in the DFT code, with a search for lower electronic states (174 atoms): 5,340 s on 16 vCPUs (Intel Xeon).", "rev-vdW-DF2 single points on 6 structures in the DFT code, with a search for lower electronic states (160 atoms): 301 s on 16 vCPUs (AMD EPYC).", "optB88-vdW single points on 6 structures in the DFT code, with a search for lower electronic states (160 atoms): 256 s on 16 vCPUs (AMD EPYC).", "HSE06-D3(BJ) single points on 6 structures in the DFT code, with a search for lower electronic states (160 atoms): 2,070 s on 16 vCPUs (Intel Xeon).", "ωB97M-V single points on 6 structures in the DFT code, with a search for lower electronic states (160 atoms): 10,413 s on 16 vCPUs (Intel Xeon)."]}